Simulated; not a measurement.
{"pair": "C–La", "atomic_numbers": [6, 57], "series": ["Short-range repulsion between C and another atom", "Short-range repulsion between La and another atom"], "about": "The energy of two neutral atoms as they're pushed together, over that of the separate atoms in the same method. It sets how an ion scatters and slows in plasma etching, sputtering and implantation. Each value is that of the lowest electronic state found with the nuclei at rest. A real collision can be too fast to stay in that state, and can eject electrons, and in a solid the neighbours change the last few eV.", "method": "All-electron calculations in PySCF, spin-unrestricted, with scalar relativity (spin-free X2C), Gaussian nuclei, density fitting and no spin–orbit coupling. The basis is Dyall's uncontracted all-electron triple-zeta one, to which we added even-tempered diffuse functions, and d and f functions in its gaps. It has no counterpoise correction. Of the functionals, r²SCAN is the main one, and only ωB97M-V has a term for dispersion.", "search": "At each distance r²SCAN searched the spins and the numbers of filled σ, π, δ and φ orbitals, in the like double-zeta basis, with real orbitals and the symmetry C2v. It moved one electron at a time, tried the neighbouring distances' configurations and orbitals, and tried opposite spins on the two atoms. The other methods ranked up to twelve of its configurations within 2 eV of its lowest, in that basis. Its own lowest few and each of theirs were then run in the triple-zeta basis, where each method gives its lowest. They all start from r²SCAN's orbitals, so they can miss a state that it puts higher or lacks, as where Hartree–Fock would part the two spins further, or slide into another of the same symmetry. No solution's stability was tested, so one may be a saddle point, and too high. For each free atom, up to eight within 2 eV were run in every method. A d-block atom was also run from every high-spin filling of its s and d orbitals, and of their hybrids. Under about 100 eV, Hartree–Fock then made a like search of its own for the pair, and gives the lower of its two results. MP2 and CCSD(T) weren't run on that search's states.", "correlated_methods": "CCSD(T) is unrestricted MP2 in the triple-zeta basis, plus the difference between CCSD(T) and MP2 in the double-zeta one, without its highest empty orbitals. For the pair it's the lowest over the configurations that are lowest in r²SCAN, ωB97M-V or MP2. A run with an amplitude over 0.6 has broken down, and isn't counted, for the pair or for an atom. CCSD(T) also needs the same Hartree–Fock determinant in both bases. So under 100 eV it isn't given where a jump in the difference between their MP2 correlation energies suggests otherwise, as at about 0.2% of points. MP2 and CCSD(T) correlate the outer 35 of the 63 electrons, and are given only at distances where a gap still lies between those and the rest. In MP2 tests of four heavy pairs that freeze shallow shells, that raised the repulsion by up to 4% at 20 to 110 eV, and by up to 16% at a few eV.", "formulas": "ZBL, Kr–C and Molière aren't calculations of this pair. They're the general screened Coulomb formulas that simulators of sputtering and implantation use, with the last two on Firsov's screening length, as in SDTrimSP's manual (Mutzke et al., report IPP 2019-02).", "numerical_checks": "A sample of 89 pairs was searched again, about twice as widely. Atoms with open d shells are the hardest to search, and there is one such atom in 39 of those pairs, and two in 14. Of the sample's 1845 distances, the second search was over 0.05 eV lower at 5 (at worst by 0.08 eV, for Mg–La at 2.2 Å, or 4% of its energy of 2.11 eV), and the first at 4 (at worst by 0.12 eV, for Br–Zr at 2 Å, or 7.1% of its energy of -1.67 eV). At 24 test geometries of 12 pairs, a much finer grid, exact integrals on the same density, and dropping fewer nearly dependent functions each moved r²SCAN's repulsion by at most 0.004 eV, and at most 0.7%.", "lab_check": "This sort of pair hasn't been checked against measurements, which we have only for pairs of noble gases. Pairs of noble gases missed our check against 26 curves of 14 pairs, which were fitted to the scattering of fast beams between 1954 and 1974, and mostly come from one review (Leonas, Sov. Phys. Usp. 15, 266 (1973)). At the middles of those curves, from 0.4 to 78 eV, r²SCAN's closest approach is off by a mean 5.4% (the mark was 5%, the signed mean is +3.7% and the worst 13%), CCSD(T)'s by 5.4% and the ZBL formula's by 9.7%. In its changes between pairs, of a mean 0.61 Å, r²SCAN is off by 21% (the mark was a third), with the right sign in 219 of the 222 over 0.1 Å.", "doubts": ["CCSD(T) puts the free La atom's configuration that is lowest in r²SCAN 0.5 eV over another. So the two methods' curves end in unlike atoms, and r²SCAN's last few eV are less sure, as are the formulas' errors against them.", "Some of these results are doubtful; see the notes after them."], "free_atoms_in_r²SCAN": {"C": {"spin": 2, "highest_filled_level_eV": -6.57}, "La": {"spin": 3, "highest_filled_level_eV": -2.94, "spin_in_other_methods": {"LDA": 1, "PBE0": 1, "ωB97M-V": 1, "MP2": 1, "CCSD(T)": 1}}}, "energies_eV": [{"distance_Å": 0.15, "r²SCAN": 10990.8, "LDA": 10976.7, "PBE0": 10989.1, "ωB97M-V": 10992.0, "Hartree–Fock": 11007.0, "MP2": 10996.5, "CCSD(T)": 10998.6, "ZBL": 11208.7, "Kr–C": 10822.7, "Molière": 10393.5}, {"distance_Å": 0.2, "r²SCAN": 6298.3, "LDA": 6286.5, "PBE0": 6297.3, "ωB97M-V": 6299.5, "Hartree–Fock": 6313.0, "MP2": 6303.3, "CCSD(T)": 6305.2, "ZBL": 6416.8, "Kr–C": 6198.9, "Molière": 6012.6}, {"distance_Å": 0.25, "r²SCAN": 3880.6, "LDA": 3870.5, "PBE0": 3880.2, "ωB97M-V": 3881.7, "Hartree–Fock": 3893.1, "MP2": 3884.2, "CCSD(T)": 3885.4, "ZBL": 3990.9, "Kr–C": 3874.6, "Molière": 3834.3}, {"distance_Å": 0.3, "r²SCAN": 2553.7, "LDA": 2544.6, "PBE0": 2553.2, "ωB97M-V": 2554.5, "Hartree–Fock": 2565.8, "MP2": 2556.7, "CCSD(T)": 2557.9, "ZBL": 2624.8, "Kr–C": 2562.4, "Molière": 2610.7}, {"distance_Å": 0.35, "r²SCAN": 1775.0, "LDA": 1766.4, "PBE0": 1774.9, "ωB97M-V": 1776.3, "Hartree–Fock": 1786.6, "MP2": 1778.7, "CCSD(T)": 1779.6, "ZBL": 1799.2, "Kr–C": 1763.6, "Molière": 1860.9}, {"distance_Å": 0.4, "r²SCAN": 1276.1, "LDA": 1268.2, "PBE0": 1275.9, "ωB97M-V": 1277.3, "Hartree–Fock": 1287.2, "MP2": 1279.3, "CCSD(T)": 1280.4, "ZBL": 1273.7, "Kr–C": 1251.1, "Molière": 1370.7}, {"distance_Å": 0.45, "r²SCAN": 931.5, "LDA": 924.2, "PBE0": 931.4, "ωB97M-V": 932.7, "Hartree–Fock": 942.5, "MP2": 934.7, "CCSD(T)": 935.8, "ZBL": 925.6, "Kr–C": 909.1, "Molière": 1034.1}, {"distance_Å": 0.5, "r²SCAN": 687.5, "LDA": 680.9, "PBE0": 687.5, "ωB97M-V": 688.6, "Hartree–Fock": 698.1, "MP2": 690.5, "CCSD(T)": 691.6, "ZBL": 687.2, "Kr–C": 673.9, "Molière": 794.2}, {"distance_Å": 0.6, "r²SCAN": 390.9, "LDA": 385.5, "PBE0": 391.1, "ωB97M-V": 391.8, "Hartree–Fock": 400.5, "MP2": 393.5, "CCSD(T)": 394.6, "ZBL": 398.6, "Kr–C": 388.6, "Molière": 486.5}, {"distance_Å": 0.7, "r²SCAN": 235.8, "LDA": 231.1, "PBE0": 236.1, "ωB97M-V": 236.7, "Hartree–Fock": 244.8, "MP2": 238.0, "CCSD(T)": 239.2, "ZBL": 243.5, "Kr–C": 235.7, "Molière": 308.4}, {"distance_Å": 0.8, "r²SCAN": 147.5, "LDA": 143.4, "PBE0": 147.8, "ωB97M-V": 148.3, "Hartree–Fock": 155.8, "MP2": 149.5, "CCSD(T)": 150.6, "ZBL": 154.5, "Kr–C": 148.6, "Molière": 200.1}, {"distance_Å": 0.9, "r²SCAN": 91.88, "LDA": 88.42, "PBE0": 92.17, "ωB97M-V": 92.53, "Hartree–Fock": 99.17, "MP2": 93.66, "CCSD(T)": 94.61, "ZBL": 101.1, "Kr–C": 96.49, "Molière": 132.1}, {"distance_Å": 1.0, "r²SCAN": 55.55, "LDA": 52.64, "PBE0": 55.77, "ωB97M-V": 56.02, "Hartree–Fock": 61.72, "MP2": 57.11, "CCSD(T)": 57.87, "ZBL": 67.68, "Kr–C": 64.13, "Molière": 88.27}, {"distance_Å": 1.1, "r²SCAN": 32.28, "LDA": 29.84, "PBE0": 32.44, "ωB97M-V": 32.63, "Hartree–Fock": 37.6, "MP2": 33.67, "CCSD(T)": 34.27, "ZBL": 46.24, "Kr–C": 43.39, "Molière": 59.6}, {"distance_Å": 1.2, "r²SCAN": 17.37, "LDA": 15.28, "PBE0": 17.46, "ωB97M-V": 17.59, "Hartree–Fock": 22.26, "MP2": 18.47, "CCSD(T)": 19.05, "ZBL": 32.15, "Kr–C": 29.77, "Molière": 40.59}, {"distance_Å": 1.3, "r²SCAN": 8.015, "LDA": 6.197, "PBE0": 8.081, "ωB97M-V": 8.201, "Hartree–Fock": 12.54, "MP2": 8.91, "CCSD(T)": 9.481, "ZBL": 22.7, "Kr–C": 20.65, "Molière": 27.83}, {"distance_Å": 1.4, "r²SCAN": 2.288, "LDA": 0.654, "PBE0": 2.335, "ωB97M-V": 2.475, "Hartree–Fock": 6.585, "MP2": 2.998, "CCSD(T)": 3.583, "ZBL": 16.26, "Kr–C": 14.46, "Molière": 19.2}, {"distance_Å": 1.5, "r²SCAN": -1.178, "LDA": -2.692, "PBE0": -1.146, "ωB97M-V": -0.985, "Hartree–Fock": 2.967, "MP2": -0.626, "CCSD(T)": -0.024, "ZBL": 11.79, "Kr–C": 10.19, "Molière": 13.31}, {"distance_Å": 1.6, "r²SCAN": -3.219, "LDA": -4.641, "PBE0": -3.198, "ωB97M-V": -3.022, "Hartree–Fock": 0.785, "MP2": -2.795, "CCSD(T)": -2.189, "ZBL": 8.661, "Kr–C": 7.231, "Molière": 9.271}], "closest_approach": {"about": "The turning point of a head-on collision with that energy in the centre-of-mass frame, by interpolating each method's energies.", "values": [{"energy_eV": 1, "distance_Å": {"r²SCAN": 1.431, "LDA": 1.392, "PBE0": 1.433, "ωB97M-V": 1.437, "Hartree–Fock": 1.584, "MP2": 1.449, "CCSD(T)": 1.466, "ZBL": 2.41, "Kr–C": 2.2, "Molière": 2.237}, "formulas'_errors_in_%_of_r²SCAN's_distance": {"ZBL": 68.3, "Kr–C": 53.7, "Molière": 56.2}, "of_the_methods_but_Hartree–Fock": {"spread_in_%_of_r²SCAN's_distance": 5.2, "against_ZBL": "all stop the atoms closer together"}}, {"energy_eV": 3, "distance_Å": {"r²SCAN": 1.384, "LDA": 1.351, "PBE0": 1.386, "ωB97M-V": 1.388, "Hartree–Fock": 1.499, "MP2": 1.4, "CCSD(T)": 1.413, "ZBL": 1.973, "Kr–C": 1.862, "Molière": 1.919}, "formulas'_errors_in_%_of_r²SCAN's_distance": {"ZBL": 42.5, "Kr–C": 34.5, "Molière": 38.6}, "of_the_methods_but_Hartree–Fock": {"spread_in_%_of_r²SCAN's_distance": 4.5, "against_ZBL": "all stop the atoms closer together"}}, {"energy_eV": 10, "distance_Å": {"r²SCAN": 1.274, "LDA": 1.252, "PBE0": 1.275, "ωB97M-V": 1.277, "Hartree–Fock": 1.337, "MP2": 1.286, "CCSD(T)": 1.293, "ZBL": 1.553, "Kr–C": 1.506, "Molière": 1.579}, "formulas'_errors_in_%_of_r²SCAN's_distance": {"ZBL": 21.9, "Kr–C": 18.1, "Molière": 23.9}, "of_the_methods_but_Hartree–Fock": {"spread_in_%_of_r²SCAN's_distance": 3.2, "against_ZBL": "all stop the atoms closer together"}}, {"energy_eV": 30, "distance_Å": {"r²SCAN": 1.113, "LDA": 1.099, "PBE0": 1.114, "ωB97M-V": 1.115, "Hartree–Fock": 1.144, "MP2": 1.12, "CCSD(T)": 1.124, "ZBL": 1.22, "Kr–C": 1.198, "Molière": 1.28}, "formulas'_errors_in_%_of_r²SCAN's_distance": {"ZBL": 9.6, "Kr–C": 7.7, "Molière": 15.0}, "of_the_methods_but_Hartree–Fock": {"spread_in_%_of_r²SCAN's_distance": 2.2, "against_ZBL": "all stop the atoms closer together"}}, {"energy_eV": 100, "distance_Å": {"r²SCAN": 0.882, "LDA": 0.875, "PBE0": 0.883, "ωB97M-V": 0.884, "Hartree–Fock": 0.898, "MP2": 0.886, "CCSD(T)": 0.888, "ZBL": 0.903, "Kr–C": 0.892, "Molière": 0.969}, "formulas'_errors_in_%_of_r²SCAN's_distance": {"ZBL": 2.3, "Kr–C": 1.0, "Molière": 9.8}, "of_the_methods_but_Hartree–Fock": {"spread_in_%_of_r²SCAN's_distance": 1.5, "against_ZBL": "all stop the atoms closer together"}}, {"energy_eV": 300, "distance_Å": {"r²SCAN": 0.651, "LDA": 0.648, "PBE0": 0.651, "ωB97M-V": 0.652, "Hartree–Fock": 0.657, "MP2": 0.653, "CCSD(T)": 0.654, "ZBL": 0.657, "Kr–C": 0.651, "Molière": 0.706}, "formulas'_errors_in_%_of_r²SCAN's_distance": {"ZBL": 0.8, "Kr–C": -0.1, "Molière": 8.5}, "of_the_methods_but_Hartree–Fock": {"spread_in_%_of_r²SCAN's_distance": 0.9, "against_ZBL": "all stop the atoms closer together"}}, {"energy_eV": 1000, "distance_Å": {"r²SCAN": 0.4385, "LDA": 0.4374, "PBE0": 0.4385, "ωB97M-V": 0.4387, "Hartree–Fock": 0.4403, "MP2": 0.4391, "CCSD(T)": 0.4392, "ZBL": 0.4375, "Kr–C": 0.4347, "Molière": 0.4562}, "formulas'_errors_in_%_of_r²SCAN's_distance": {"ZBL": -0.2, "Kr–C": -0.9, "Molière": 4.0}, "of_the_methods_but_Hartree–Fock": {"spread_in_%_of_r²SCAN's_distance": 0.4, "against_ZBL": "they disagree on the sign"}}, {"energy_eV": 3000, "distance_Å": {"r²SCAN": 0.2799, "LDA": 0.2795, "PBE0": 0.2799, "ωB97M-V": 0.2799, "Hartree–Fock": 0.2804, "MP2": 0.28, "CCSD(T)": 0.2801, "ZBL": 0.2834, "Kr–C": 0.2803, "Molière": 0.2811}, "formulas'_errors_in_%_of_r²SCAN's_distance": {"ZBL": 1.3, "Kr–C": 0.1, "Molière": 0.4}, "of_the_methods_but_Hartree–Fock": {"spread_in_%_of_r²SCAN's_distance": 0.2, "against_ZBL": "all stop the atoms closer together"}}]}, "momentum_transfer_cross_section": {"about": "The classical scattering integral of 1 − cos θ over the impact area, at that energy in the centre-of-mass frame, by our own quadrature. A calculated curve counts only where it's positive, so the pair's attraction is left out. The nuclear stopping is the energy that the moving atom loses to one at rest, integrated over the impact area, and so is that area times half its loss in a head-on collision. It's for the elements' mean masses, and leaves out electronic stopping.", "values": [{"energy_eV": 100, "area_Å²": {"r²SCAN": 2.9, "LDA": 2.85, "PBE0": 2.9, "ωB97M-V": 2.91, "MP2": 2.93, "CCSD(T)": 2.94, "ZBL": 3.1, "Kr–C": 3.02, "Molière": 3.53}, "formulas'_errors_in_%_of_r²SCAN's_area": {"ZBL": 6.8, "Kr–C": 4.2, "Molière": 21.8}, "nuclear_stopping": {"C on La": {"energy_in_the_laboratory_eV": 109, "eV_Å²": {"r²SCAN": 46.2, "ZBL": 49.3}}, "La on C": {"energy_in_the_laboratory_eV": 1256, "eV_Å²": {"r²SCAN": 534.0, "ZBL": 570.0}}}}, {"energy_eV": 300, "area_Å²": {"r²SCAN": 1.69, "LDA": 1.67, "PBE0": 1.69, "ωB97M-V": 1.69, "MP2": 1.7, "CCSD(T)": 1.7, "ZBL": 1.7, "Kr–C": 1.67, "Molière": 1.98}, "formulas'_errors_in_%_of_r²SCAN's_area": {"ZBL": 0.8, "Kr–C": -1.1, "Molière": 17.3}, "nuclear_stopping": {"C on La": {"energy_in_the_laboratory_eV": 326, "eV_Å²": {"r²SCAN": 80.6, "ZBL": 81.3}}, "La on C": {"energy_in_the_laboratory_eV": 3769, "eV_Å²": {"r²SCAN": 932.0, "ZBL": 940.0}}}}, {"energy_eV": 1000, "area_Å²": {"r²SCAN": 0.799, "LDA": 0.794, "PBE0": 0.799, "ωB97M-V": 0.8, "MP2": 0.802, "CCSD(T)": 0.803, "ZBL": 0.795, "Kr–C": 0.784, "Molière": 0.897}, "formulas'_errors_in_%_of_r²SCAN's_area": {"ZBL": -0.5, "Kr–C": -1.8, "Molière": 12.3}, "nuclear_stopping": {"C on La": {"energy_in_the_laboratory_eV": 1086, "eV_Å²": {"r²SCAN": 127.0, "ZBL": 127.0}}, "La on C": {"energy_in_the_laboratory_eV": 12565, "eV_Å²": {"r²SCAN": 1470.0, "ZBL": 1460.0}}}}, {"energy_eV": 3000, "area_Å²": {"r²SCAN": 0.352, "LDA": 0.351, "PBE0": 0.352, "ωB97M-V": 0.353, "MP2": 0.353, "CCSD(T)": 0.353, "ZBL": 0.355, "Kr–C": 0.349, "Molière": 0.369}, "formulas'_errors_in_%_of_r²SCAN's_area": {"ZBL": 0.7, "Kr–C": -0.9, "Molière": 4.6}, "nuclear_stopping": {"C on La": {"energy_in_the_laboratory_eV": 3259, "eV_Å²": {"r²SCAN": 168.0, "ZBL": 170.0}}, "La on C": {"energy_in_the_laboratory_eV": 37695, "eV_Å²": {"r²SCAN": 1950.0, "ZBL": 1960.0}}}}]}, "electronic_states": {"about": "In r²SCAN. The screening is the energy as a share of the bare nuclei's repulsion. The spin is the excess of electrons with one spin over those with the other, or 2S. Where S² is well over S(S + 1), the determinant mixes several spin states, and its spin needn't be the true ground state's. Other methods' spins are given where their lowest configuration's differs. A dipole is positive if the second atom's end is. The next configuration's energy is over the lowest's, and is given only where one that was run lies within 1 eV. It has to differ in its numbers of σ, π, δ or φ electrons, or of doubly filled orbitals.", "values": [{"distance_Å": 0.15, "screening": 0.335, "electrons": "25 σ, 28 π, 10 δ", "spin": 3, "S²": 3.75, "highest_filled_level_eV": -1.77, "dipole_D": 2.72, "spin_in_other_methods": {"Hartree–Fock": 1}, "next_configuration_eV": 0.91, "starts_tried": 24}, {"distance_Å": 0.2, "screening": 0.256, "electrons": "25 σ, 28 π, 10 δ", "spin": 3, "S²": 3.75, "highest_filled_level_eV": -1.95, "dipole_D": 2.53, "spin_in_other_methods": {"Hartree–Fock": 1}, "next_configuration_eV": 0.96, "starts_tried": 25}, {"distance_Å": 0.25, "screening": 0.197, "electrons": "25 σ, 28 π, 10 δ", "spin": 3, "S²": 3.75, "highest_filled_level_eV": -1.57, "dipole_D": 2.15, "spin_in_other_methods": {"ωB97M-V": 1, "Hartree–Fock": 1, "CCSD(T)": 1}, "next_configuration_eV": 0.56, "starts_tried": 20}, {"distance_Å": 0.3, "screening": 0.156, "electrons": "26 σ, 28 π, 9 δ", "spin": 1, "S²": 0.75, "highest_filled_level_eV": -3.26, "dipole_D": 4.97, "starts_tried": 16}, {"distance_Å": 0.35, "screening": 0.126, "electrons": "26 σ, 28 π, 9 δ", "spin": 1, "S²": 0.75, "highest_filled_level_eV": -1.26, "dipole_D": 4.14, "starts_tried": 19}, {"distance_Å": 0.4, "screening": 0.104, "electrons": "27 σ, 28 π, 8 δ", "spin": 1, "S²": 0.76, "highest_filled_level_eV": -2.69, "dipole_D": 0.3, "next_configuration_eV": 0.38, "starts_tried": 12}, {"distance_Å": 0.45, "screening": 0.0851, "electrons": "27 σ, 28 π, 8 δ", "spin": 1, "S²": 0.77, "highest_filled_level_eV": -2.89, "dipole_D": 1.07, "next_configuration_eV": 0.54, "starts_tried": 11}, {"distance_Å": 0.5, "screening": 0.0698, "electrons": "27 σ, 28 π, 8 δ", "spin": 1, "S²": 0.77, "highest_filled_level_eV": -3.15, "dipole_D": 1.71, "next_configuration_eV": 0.87, "starts_tried": 14}, {"distance_Å": 0.6, "screening": 0.0476, "electrons": "27 σ, 28 π, 8 δ", "spin": 1, "S²": 0.76, "highest_filled_level_eV": -3.26, "dipole_D": 1.07, "starts_tried": 14}, {"distance_Å": 0.7, "screening": 0.0335, "electrons": "27 σ, 28 π, 8 δ", "spin": 1, "S²": 0.75, "highest_filled_level_eV": -2.86, "dipole_D": 1.19, "starts_tried": 9}, {"distance_Å": 0.8, "screening": 0.024, "electrons": "27 σ, 28 π, 8 δ", "spin": 1, "S²": 0.75, "highest_filled_level_eV": -2.61, "dipole_D": 0.91, "starts_tried": 8}, {"distance_Å": 0.9, "screening": 0.0168, "electrons": "27 σ, 28 π, 8 δ", "spin": 1, "S²": 0.75, "highest_filled_level_eV": -2.56, "dipole_D": 0.89, "next_configuration_eV": 0.93, "starts_tried": 8}, {"distance_Å": 1.0, "screening": 0.0113, "electrons": "27 σ, 28 π, 8 δ", "spin": 1, "S²": 0.75, "highest_filled_level_eV": -2.63, "dipole_D": 1.59, "next_configuration_eV": 0.86, "starts_tried": 8}, {"distance_Å": 1.1, "screening": 0.00721, "electrons": "27 σ, 28 π, 8 δ", "spin": 1, "S²": 0.75, "highest_filled_level_eV": -2.62, "dipole_D": 3.88, "next_configuration_eV": 0.92, "starts_tried": 8}, {"distance_Å": 1.2, "screening": 0.00423, "electrons": "27 σ, 28 π, 8 δ", "spin": 1, "S²": 0.75, "highest_filled_level_eV": -2.65, "dipole_D": 3.9, "starts_tried": 38}, {"distance_Å": 1.3, "screening": 0.00212, "electrons": "27 σ, 28 π, 8 δ", "spin": 1, "S²": 0.75, "highest_filled_level_eV": -3.16, "dipole_D": 4.87, "starts_tried": 37}, {"distance_Å": 1.4, "screening": 0.00065, "electrons": "27 σ, 28 π, 8 δ", "spin": 1, "S²": 0.75, "highest_filled_level_eV": -3.38, "dipole_D": 5.5, "starts_tried": 40}, {"distance_Å": 1.5, "screening": -0.000359, "electrons": "27 σ, 28 π, 8 δ", "spin": 1, "S²": 0.75, "highest_filled_level_eV": -3.43, "dipole_D": 5.89, "starts_tried": 41}, {"distance_Å": 1.6, "screening": -0.00105, "electrons": "27 σ, 28 π, 8 δ", "spin": 1, "S²": 0.75, "highest_filled_level_eV": -3.45, "dipole_D": 6.23, "starts_tried": 45}]}, "convergence_with_the_basis": [{"distance_Å": 0.3, "r²SCAN_eV": {"double_zeta": 2570.0, "triple_zeta": 2553.7, "quadruple_zeta": 2550.4}, "triple_over_quadruple_in_%": 0.1}, {"distance_Å": 0.7, "r²SCAN_eV": {"double_zeta": 241.7, "triple_zeta": 235.8, "quadruple_zeta": 235.2}, "triple_over_quadruple_in_%": 0.2}, {"distance_Å": 1.1, "r²SCAN_eV": {"double_zeta": 33.31, "triple_zeta": 32.28, "quadruple_zeta": 32.05}, "triple_over_quadruple_in_%": 0.7}, {"distance_Å": 1.4, "r²SCAN_eV": {"double_zeta": 2.665, "triple_zeta": 2.288, "quadruple_zeta": 2.216}, "triple_over_quadruple_in_%": 3.3}], "against_VASP": {"about": "How close VASP's PAW files can come. These are other runs than those above: r²SCAN without spin and with Fermi smearing of 0.3 eV, for the pair and its atoms, so that both codes treat spin and occupations alike. The values are free energies. VASP had its PBE-made files, a cubic box of 11 Å and the stated cutoff. Its error is against PySCF with all electrons, and includes those of its frozen cores, its overlapping spheres, its cutoff and its box, and that of PySCF's basis. The box's reached 3.5% in tests with Cs, at 3 eV. VASP's error is given as a percentage only where the all-electron repulsion is over 3 eV. A null is a run that didn't converge or finish, as VASP's may not where its spheres overlap far.", "values": [{"distance_Å": 0.7, "all_electrons_eV": 234.8, "VASP_eV": {"C and La_s at 400 eV": 215.8, "C and La at 400 eV": 212.8, "C_h_GW and La_GW at 900 eV": 226.1}, "error_in_%": {"C and La_s at 400 eV": -8.1, "C and La at 400 eV": -9.4, "C_h_GW and La_GW at 900 eV": -3.7}}, {"distance_Å": 0.8, "all_electrons_eV": 146.5, "VASP_eV": {"C and La_s at 400 eV": 149.0, "C and La at 400 eV": 141.0, "C_h_GW and La_GW at 900 eV": 150.0}, "error_in_%": {"C and La_s at 400 eV": 1.7, "C and La at 400 eV": -3.8, "C_h_GW and La_GW at 900 eV": 2.4}}, {"distance_Å": 0.9, "all_electrons_eV": 90.92, "VASP_eV": {"C and La_s at 400 eV": 102.6, "C and La at 400 eV": 92.57, "C_h_GW and La_GW at 900 eV": 95.03}, "error_in_%": {"C and La_s at 400 eV": 12.9, "C and La at 400 eV": 1.8, "C_h_GW and La_GW at 900 eV": 4.5}}, {"distance_Å": 1.0, "all_electrons_eV": 54.59, "VASP_eV": {"C and La_s at 400 eV": 69.61, "C and La at 400 eV": 58.09, "C_h_GW and La_GW at 900 eV": 56.79}, "error_in_%": {"C and La_s at 400 eV": 27.5, "C and La at 400 eV": 6.4, "C_h_GW and La_GW at 900 eV": 4.0}}, {"distance_Å": 1.1, "all_electrons_eV": 31.3, "VASP_eV": {"C and La_s at 400 eV": 45.72, "C and La at 400 eV": 34.02, "C_h_GW and La_GW at 900 eV": 32.22}, "error_in_%": {"C and La_s at 400 eV": 46.0, "C and La at 400 eV": 8.7, "C_h_GW and La_GW at 900 eV": 2.9}}, {"distance_Å": 1.2, "all_electrons_eV": 16.47, "VASP_eV": {"C and La_s at 400 eV": 28.36, "C and La at 400 eV": 18.07, "C_h_GW and La_GW at 900 eV": 16.84}, "error_in_%": {"C and La_s at 400 eV": 72.2, "C and La at 400 eV": 9.7, "C_h_GW and La_GW at 900 eV": 2.3}}, {"distance_Å": 1.3, "all_electrons_eV": 7.163, "VASP_eV": {"C and La_s at 400 eV": 15.94, "C and La at 400 eV": 7.999, "C_h_GW and La_GW at 900 eV": 7.323}, "error_in_%": {"C and La_s at 400 eV": 122.5, "C and La at 400 eV": 11.7, "C_h_GW and La_GW at 900 eV": 2.2}}, {"distance_Å": 1.4, "all_electrons_eV": 1.423, "VASP_eV": {"C and La_s at 400 eV": 7.313, "C and La at 400 eV": 1.825, "C_h_GW and La_GW at 900 eV": 1.487}}, {"distance_Å": 1.5, "all_electrons_eV": -2.057, "VASP_eV": {"C and La_s at 400 eV": 1.567, "C and La at 400 eV": -1.863, "C_h_GW and La_GW at 900 eV": -2.031}}, {"distance_Å": 1.6, "all_electrons_eV": -4.094, "VASP_eV": {"C and La_s at 400 eV": -2.067, "C and La at 400 eV": -3.989, "C_h_GW and La_GW at 900 eV": -4.078}}, {"distance_Å": 1.8, "all_electrons_eV": -5.744, "VASP_eV": {"C and La_s at 400 eV": -5.256, "C and La at 400 eV": -5.69, "C_h_GW and La_GW at 900 eV": -5.711}}, {"distance_Å": 2.0, "all_electrons_eV": -5.841, "VASP_eV": {"C and La_s at 400 eV": -5.703, "C and La at 400 eV": -5.787, "C_h_GW and La_GW at 900 eV": -5.785}}]}, "notes_on_the_results": {"doubts": ["At 0.3, 1.1 Å a coupled-cluster amplitude is over 0.25, so one determinant describes the pair poorly, and MP2 and CCSD(T) are less sure there."]}, "run_times": ["a free atom's levels in PySCF, in r²SCAN and then Hartree–Fock, to choose its frozen core, 2 runs (1 atoms): 2 to 38 s each on 16 vCPUs (AMD EPYC).", "all-electron runs of a free atom in PySCF: a search of its configurations in r²SCAN, and then LDA, PBE0, ωB97M-V, Hartree–Fock, MP2 and CCSD(T), 2 runs (1 atoms): 6 to 610 s each on 16 vCPUs (AMD EPYC).", "all-electron runs of the pair at each distance in PySCF: a search of its configurations in r²SCAN, and then LDA, PBE0, ωB97M-V, Hartree–Fock, MP2 and CCSD(T) (2 atoms): 3,173 s on 32 vCPUs (AMD EPYC).", "a search of the pair's configurations, in all-electron Hartree–Fock in PySCF (2 atoms): 691 s on 16 vCPUs (AMD EPYC).", "all-electron runs of a free atom in PySCF, from each high-spin filling of its s and d orbitals: r²SCAN, LDA, PBE0, ωB97M-V, Hartree–Fock, MP2 and CCSD(T) (1 atoms): 790 s on 16 vCPUs (AMD EPYC).", "all-electron r²SCAN single points without spin in PySCF, of the pair and its atoms (2 atoms): 123 s on 16 vCPUs (Intel Xeon)."]}